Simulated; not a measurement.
{"formula": "CsAcHfS4", "space_group": "P2_1/m", "property": "orbital make-up of the electronic states", "method": {"name": "r²SCAN+rVV10, with Löwdin's projections of the states", "program": "our DFT code", "known_error": "In our tests on 61 crystals, our DFT code and VASP agreed within 0.05 eV on a centre and 1 point on a share nine times in ten, but another choice of orbitals often changes a share by 10 to 60% of itself, and typically moves a centre by 0.1 eV, or by 0.3 for an early metal's d and 0.7 for a metal's p."}, "notes": ["Our DFT code projects the states on free atoms' orbitals, made orthogonal by Löwdin's method, and our own script averages over energy, so counts and shares are approximate.", "A shell's centre is the mean energy of the middle 80% of its filled states, over all its element's atoms, and its marks are the means around their 10% and 90% points. Its count includes its share of the bonds, so a formally empty shell has one too.", "Energies are from the valence-band top, and states are counted down to −12 eV, or −17 for Cs 5p, Ac 6d, Hf 5d and S 3p. A shell may have gaps between its marks, so its centre is a mean and needn't be a level. Weight in a distant band can pull a mark far out, and the centre too.", "The shares of the highest filled and the lowest empty state are means over any states that are degenerate with them. Those within 0.3 eV can differ, since a flatter band nearby can outweigh that state.", "The rest of the states lies in shells that aren't named, such as most elements' outer s, or in no orbital, as between the atoms. Most metals' empty p shells aren't projected on, so their neighbours' counts and shares take in part of that weight.", "The empty d shell of Cs isn't projected on, so the other atoms' shares take in part of that weight.", "The d shell of Ac is wide enough to take in part of the neighbours' states, so its weight in the filled states can be too high.", "The f shell of Ac is empty in the free atom, so its count is mixed in from other states, and its weight in the filled states depends much on the projection.", "r²SCAN puts the empty f levels of Ac too low, so their share of the lowest empty states can be too high.", "These states are calculated without spin–orbit coupling, which would split Cs 5p and Hf 5d.", "The remaining notes are on the crystal's structure and ground state.", "The gap in r²SCAN+rVV10 is typically 20 to 30% too narrow, by our tests."], "structure": {"cell": {"a": 7.196, "b": 6.983, "c": 9.531, "beta": 108.65}, "sites": [["Cs", "2e", 0.2215, 0.25, 0.4376], ["Ac", "2e", 0.2726, 0.25, 0.9467], ["Hf", "2e", 0.7193, 0.25, 0.8209], ["S", "2e", 0.9227, 0.25, 0.6689], ["S", "2e", 0.9253, 0.25, 0.0689], ["S", "4f", 0.5048, 0.0082, 0.208]], "relaxed_in": "r²SCAN+rVV10", "starting_structure": "a calculated one from the Alexandria database"}, "values": {"filled_shells": {"Cs 5p": {"electrons_per_atom": 6.0, "centre_eV": -7.16, "lower_mark_eV": -7.2, "upper_mark_eV": -7.1}, "Ac 6d": {"electrons_per_atom": 1.7, "centre_eV": null, "lower_mark_eV": null, "upper_mark_eV": -0.8}, "Ac 5f": {"electrons_per_atom": 0.5, "centre_eV": -2.7, "lower_mark_eV": -11.0, "upper_mark_eV": -0.4}, "Hf 5d": {"electrons_per_atom": 2.7, "centre_eV": null, "lower_mark_eV": null, "upper_mark_eV": -1.0}, "S 3p": {"electrons_per_atom": 4.7, "centre_eV": -1.36, "lower_mark_eV": -2.5, "upper_mark_eV": -0.4}}, "shares_within_0.3_eV_of_the_valence_band_top_percent": {"S 3p": 92, "Ac 5f": 2, "Ac 6d": 2, "Hf 5d": 1, "the rest": 3}, "shares_within_0.3_eV_of_the_conduction_band_bottom_percent": {"Ac 6d": 38, "Hf 5d": 30, "S 3p": 14, "Ac 5f": 4, "the rest": 15}, "shares_of_the_highest_filled_state_percent": {"S 3p": 94, "Ac 5f": 3, "Ac 6d": 1, "the rest": 2}, "shares_of_the_lowest_empty_state_percent": {"Ac 6d": 44, "Hf 5d": 26, "S 3p": 10, "Ac 5f": 1, "the rest": 18}}, "ground_state": {"method": "r²SCAN+rVV10", "program": "our DFT code", "energy_above_hull_meV_per_atom": 106, "magnetic_order": "none"}, "notes_on_the_results": {"notes": ["Part of Ac 6d lies far down, among the s bands, which pull its lower mark down to −11.2 eV, and can pull its centre too, which comes out at −3.16 eV, so neither is given as a value.", "Part of Hf 5d lies far down, among the s bands, which pull its lower mark down to −9.8 eV, and can pull its centre too, which comes out at −2.38 eV, so neither is given as a value.", "The highest energy at which Cs 5p holds most of the states is −7.02 eV, and the next band begins 3.95 eV above that."]}, "run_times": {"this_property": ["Our DFT code, r²SCAN+rVV10 single point with density of states (14 atoms, 48 k-points, 384-point k-mesh for the density of states): 78 s on 16 vCPUs (Intel Xeon)."]}}